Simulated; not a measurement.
{"formula": "KCu3Te2", "space_group": "C2/m", "property": "doping limits", "method": {"name": "r²SCAN supercells of the charged native defects, at one k-point, corrected for their size, and set against HSE06's band edges", "program": "VASP 6.6.1, with our DFT code for the band edges and the permittivity, and pydefect 0.10.1 for the correction", "known_error": "Where two crystals' limits differed by 0.75 eV or more, the one with the lower value had reached the higher measured carrier density in 26 of 26 p-type pairs, mostly against three oxides, and 36 of 47 n-type ones, and in wide gaps the limits can be too hopeful by 0.7 eV or more."}, "notes": ["A limit is the Fermi level at which the first of these native defects costs nothing, and says nothing of whether a dopant dissolves or is shallow.", "The remaining notes are on the crystal's structure and ground state.", "r²SCAN puts Cu's and Ag's filled d levels too high, so such a compound's gap is typically 0.6 to 1.1 eV too narrow, and can close."], "caution": "Some of these results are doubtful; see the notes after them.", "structure": {"cell": {"a": 16.455, "b": 4.233, "c": 8.694, "beta": 111.02}, "sites": [["K", "4i", 0.1312, 0, 0.0438], ["Cu", "4i", 0.0863, 0, 0.4147], ["Cu", "4i", 0.3004, 0, 0.5227], ["Cu", "4i", 0.4173, 0, 0.4094], ["Te", "4i", 0.2034, 0, 0.6993], ["Te", "4i", 0.4782, 0, 0.7513]], "relaxed_in": "r²SCAN", "starting_structure": "a measured one from the Crystallography Open Database"}, "values": {"host_band_gap_eV": 1.36, "p_type_limit_above_valence_band_eV": null, "n_type_limit_below_conduction_band_eV": 1.17, "growth_for_these_limits": "the best for each doping", "are_only_lower_bounds": true}, "ground_state": {"method": "r²SCAN", "program": "our DFT code", "energy_above_hull_meV_per_atom": 20, "magnetic_order": "none"}, "notes_on_the_results": {"notes": ["The limits are from vacancies of K, Cu and Te; interstitial K, Cu and Te; the antisites Te on K, Te on Cu, K on Te and Cu on Te. Net charges are in brackets, with any spin. With its electrons paired, each is taken at its usual charges, or, if it has none, at growing charges of both signs, up to one that is too great for it, and beyond 4 only as far as its ions' full charges lead. Unpaired electrons are tried where one of those states has a level for them. A listed state needn't be the defect's stable one anywhere in the gap, and at a high charge may include carriers that the host traps beside it. The supercell has 48 atoms, and its images lie 9.8 Å apart. There, at one mean-value k-point, away from Γ, VASP relaxed 71 defect structures with PBEsol, and then, with r²SCAN, each defect's best at each charge that it held. A relaxation stops, often at its first step in the second functional, once it is predicted to gain under 4 meV more in the first or 8 meV in the second, and that gain is counted. One that runs out of steps may have up to 50 meV left. The size correction (after Kumagai and Oba) uses a static permittivity taken as 10 to 20 by axis. In our DFT code's perturbation theory with r²SCAN a polar vibration is too near zero in frequency to fix the permittivity, and that vibration is taken as real and very soft.", "Aligned by the mean electrostatic potential, HSE06's valence-band top lies 0.41 eV below r²SCAN's, and its conduction-band bottom 0.07 eV above r²SCAN's, whose gap is 0.88 eV with the supercell's settings. These values leave out spin–orbit coupling, which narrows the ground state's gap by 0.06 eV. The chemical potentials are bounded by the crystal's competing phases, calculated in our DFT code with r²SCAN at 0 K. Any lower form of its own formula is ignored. These energies put the crystal 20 meV per atom above its competing phases of other formulas, which is within the functional's error, so it is taken as level with them, which narrows the chemical potentials' range or fixes them.", "p-type limit: not settled, since the whole cell rearranged around Te on Cu (+) and K on Te (3+), which might pin first. The structures that did settle put it at −0.96 eV or more, counted from the valence-band top into the gap. Only with the Fermi level at that value would interstitial Cu (+) cost nothing. This is with chemical potentials, counted from the elements at 0 K, of −2.07 eV for K, 0.00 eV for Cu and −0.22 eV for Te, in equilibrium with elemental Cu, solid KCu₂Te₂ (structure by analogy) and solid Cu₇Te₄ from OQMD.", "In that growth, with the Fermi level at the valence-band top, the formation energies, in the order in which the donors would pin it, are 0.96 eV for interstitial Cu (+), 1.89 eV for Cu on Te (+), 2.65 eV for interstitial K (+) and 3.40 eV for K on Te (+). For a lower form of K on Te (+) there is only a rough estimate from PBEsol, by which it would pin the Fermi level later. Interstitial Cu (+) has 2 Cu at 2.33 to 2.60 Å and 3 Te at 2.50 to 2.79 Å, and 2 Cu atoms have moved 0.7 to 0.9 Å away from it.", "n-type limit: 1.17 eV, counted from the conduction-band bottom into the gap. With the Fermi level there, the Cu vacancy (−) costs nothing. This is with chemical potentials, counted from the elements at 0 K, of −1.62 eV for K, 0.00 eV for Cu and −0.45 eV for Te, in equilibrium with elemental Cu, solid KCu₂Te₂ (structure by analogy) and solid K₅Te₃ from the Materials Project.", "In that growth, with the Fermi level at the conduction-band bottom, the formation energies, in the order in which the acceptors would pin it, are −1.17 eV for the Cu vacancy (−), −0.84 eV for the K vacancy (−), 0.49 eV for Te on K (−), 1.31 eV for Cu on Te (2−, spin 1/2) and 1.26 eV for Cu on Te (−). Where a defect costs more at a greater charge, by these energies it never takes that charge with the Fermi level in the gap. For the Te vacancy (2−), interstitial Te (2−), Te on K (3−), Te on K (2−), K on Te (−), K on Te (3−) and Cu on Te (3−) there is only a rough estimate from PBEsol, by which each would pin the Fermi level later. Around the Cu vacancy (−), its 3 nearest Te (at first 2.53 to 2.57 Å away) move about 0.05 Å inwards, and its 4 nearest Cu (at first 2.62 to 2.74 Å away) move by up to 0.6 Å inwards.", "The Te vacancy (2+), the Te vacancy (+), Te on K (+), Te on Cu (3+), Te on Cu (2+), Cu on Te (3+) and Cu on Te (2+) are left out, since each doesn't hold that charge here, and takes electrons from the valence band or from distant atoms. The Te vacancy (−) is left out, since it doesn't hold that charge here, and gives electrons to the conduction band or to distant atoms. Whether a defect holds a charge was tested only in PBEsol or r²SCAN, so a state that is left out might be held with the Fermi level between r²SCAN's band edge and HSE06's. Cu on K wasn't calculated, being neutral at the ions' usual charges. But such an added ion may take another charge, so a limit may be too hopeful. One of the runs for Cu on Te (−) gave no usable energy, so a cheaper form may have been missed."]}, "run_times": {"this_property": ["Our DFT code, r²SCAN single point (12 atoms, 36 k-points): 8 s on 4 vCPUs (Intel Xeon 6975P-C).", "Our DFT code, HSE06 single point with band energies (12 atoms, 60 k-points, bands at 3 k-points): 1.7 min on 16 vCPUs (AMD EPYC 9R45).", "Our DFT code, HSE06 single point (12 atoms, 60 k-points): 71 s on 16 vCPUs (AMD EPYC 9R45).", "Our DFT code, r²SCAN single point with band energies (12 atoms, 80 k-points, bands at 4 k-points): 5 s on 16 vCPUs (Intel Xeon).", "Our DFT code, r²SCAN DFPT Γ-point phonons, permittivity and Born charges with their ground state (12 atoms, 96 k-points, further k-points of its own for the field's response): 2.1 min on 16 vCPUs (Intel Xeon).", "pydefect, finite-size charge corrections, 83 runs: 2 to 3 s each on 4 vCPUs (AMD EPYC), summing to 3.4 min.", "Its runs, timed or not, include those on the perfect crystal, and any on an element, but not those behind its hull of competing phases."]}}